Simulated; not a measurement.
{"formula": "Nb2O5", "space_group": "C2/m", "property": "point defect", "of": {"defect": "N on O's site", "site": ["O", "4i", 0.1487, 0, 0.512]}, "method": {"name": "r²SCAN supercell at one k-point, searched from several starting structures in PBEsol, relaxed in VASP, given its energies by single points in our DFT code, corrected for its size, and set against HSE06's band edges, with VASP's changes of energy in a larger supercell of 140 atoms", "program": "VASP 6.6.1 for the supercells' structures, with our DFT code for their energies, our DFT code for the band edges and the permittivity, and pydefect 0.10.1 for the correction", "known_error": "Twenty-four acceptors' levels were 0.26 eV from measured ones on average, and mostly too deep; formation energies were 0.5 eV off for Schottky and Frenkel pairs, nearly all in halides, and a like calculation of neutral oxygen vacancies was 0.8 eV off; those tests had no larger supercell, with which 21 acceptors' error fell from 0.22 to 0.16 eV. All those tests but the oxygen vacancies' had VASP's energies for the supercells, and not our DFT code's. The cells weren't relaxed again in our DFT code, which would usually change the energies only slightly."}, "notes": ["The remaining notes are on the crystal's structure and ground state.", "The gap in r²SCAN is typically 20 to 30% too narrow, by our tests."], "caution": "Some of these results are doubtful; see the notes after them.", "values": {"host_band_gap_eV": 3.72, "stable_charges": null, "transition_levels": [{"charges": "+3/+2", "above_valence_band_eV": 2.05, "below_conduction_band_eV": 1.68}, {"charges": "+2/+1", "above_valence_band_eV": null, "below_conduction_band_eV": null}, {"charges": "+1/-1", "above_valence_band_eV": null, "below_conduction_band_eV": null}], "formation_energy_with_fermi_level_at_valence_band_top_eV": {"+3": -3.56, "+2": -1.51, "+1": null, "0": 3.71, "-1": 5.39}, "formation_energy_with_fermi_level_in_mid_gap_eV": null, "growth_for_these_energies": {"favours_the_defect": "most", "chemical_potentials_from_elements_at_0_K_eV": {"N": -1.03, "O": -2.84}, "in_equilibrium_with": ["N₂ gas at 1000 K and 1 bar", "solid Nb₁₂O₂₉ from the Materials Project"]}, "unpaired_electrons": {"+3": 0, "+2": 1, "+1": 0, "-1": 0}}, "structure": {"cell": {"a": 12.895, "b": 3.824, "c": 3.983, "beta": 90.7}, "sites": [["Nb", "4i", 0.1463, 0, 0.0664], ["O", "2a", 0, 0, 0], ["O", "4i", 0.1487, 0, 0.512], ["O", "4i", 0.3152, 0, 0.996]], "relaxed_in": "r²SCAN", "starting_structure": "a calculated one from the Materials Project"}, "ground_state": {"method": "r²SCAN", "program": "our DFT code", "energy_above_hull_meV_per_atom": 8, "magnetic_order": "none"}, "notes_on_the_results": {"notes": ["Charges from +3 to −1 were calculated, in a supercell of 63 atoms whose images lie 9.5 Å apart. There, at one mean-value k-point, away from Γ, VASP relaxed 86 defect structures with PBEsol, and then, with r²SCAN, the best at each charge that the defect held. A relaxation stops, often at its first step in the second functional, once it is predicted to gain under 4 meV more in the first or 8 meV in the second, and that gain is counted. One that runs out of steps may have up to 50 meV left. The size correction (after Kumagai and Oba) uses a static permittivity of 12 to 27 by axis. Each of three sites of O had its own search through the charges. The numbers here are for the site O2, on which the defect costs least in r²SCAN, to within 0.05 eV, at a charge of +2.", "Aligned by the mean electrostatic potential, HSE06's valence-band top lies 0.70 eV below r²SCAN's, and its conduction-band bottom 0.34 eV above r²SCAN's, whose gap is 2.69 eV with the supercell's settings. Unless it is said below, a deep level stays put while those edges move, so its depth changes by that edge's shift.", "The formation energies and levels are from single points in our DFT code with r²SCAN, at the same k-point, on the structures that VASP relaxed: the perfect cell's and the defect's at charges of +3, +2, +1, 0 and −1. The elements' energies are our DFT code's too, as the chemical potentials are. The structures, the spins, the orbitals that decide which states count and the changes in the larger supercell are VASP's. So are r²SCAN's own gap and band edges above. Any other structure's energy is VASP's, plus the two codes' difference at the nearest of those charges.", "With r²SCAN, VASP also relaxed the states that are stable or nearly so in a larger supercell, of 140 atoms whose images lie 12.9 Å apart, and corrected them likewise. That changed their energies by +0.01 eV at +3, +0.13 eV at +2, +0.09 eV at +1, +0.06 eV at 0 and −0.01 eV at −1. The results include those changes, while the structures and any other state's energy are the first cell's. Counting from the valence-band top, the first cell alone gave (+3/+2) at 1.93 eV; (+2/−1) at 2.35 eV. Not all of that is settled. A still larger cell might move (+3/+2) by up to as much again, either way.", "At a charge of −1, it has 2 Nb at 1.78 to 2.10 Å, where O had 2 Nb at 1.77 to 2.21 Å. At a charge of +2, with one unpaired electron and 57% of the atoms' spin on one N, it has 1 O at 1.29 Å, where O had 1 Nb at 1.77 Å (of which 1 Nb is now 2.15 Å away), and lies 0.9 Å off the site, and one O atom has moved 1.0 Å towards the defect's site. At a charge of +3, it has 1 O at 1.21 Å, where O had 1 Nb at 1.77 Å (of which 1 Nb is now 2.36 Å away), and lies 1.0 Å off the site, and one O atom has moved 1.1 Å towards the defect's site.", "The levels on the other sites are only for information, and are from r²SCAN's energies in the first supercell, counted from HSE06's valence-band top. On O3 it costs 0.80 eV more in mid-gap, and has (+3/−1) at 1.79 eV. On O1 it costs 0.92 eV more in mid-gap, and has (+3/+2) at 1.66 eV; (+2/−1) at 1.84 eV.", "The closed shell at a charge of +1 came out unstable beside a stable open one, from whose structure it wasn't started. So a lower form or spin of it may have been missed, and its energy and levels aren't settled. That charge may be the lowest in mid-gap, so the energy there isn't settled.", "These numbers aren't settled, and are only for information. The charges that came out stable are +3, +2 and −1. With the Fermi level at the valence-band top, the formation energy came out at 1.03 eV at a charge of +1. Counted from the valence-band top, the runs put the level (+2/−1) at 2.30 eV. In mid-gap the formation energy came out at 2.03 eV.", "N₂ and O₂ are taken as no richer than at 1000 K and 1 bar, and all else is at 0 K. With the Fermi level less than 1.19 eV above the valence-band top its energy is below zero, so it would form until it had pushed the Fermi level back.", "Its structure at a charge of +1 isn't described here, and may differ by bonds that are broken or made. No charge more positive than +3 was calculated, though it may reach one, so a level may be missing, and the formation energy too high. Only the nearest neighbours are listed, so longer bonds may be left out. An element's sites are numbered in the order in which the structure lists them. In such a compound of Nb, HSE06's gap may be too wide as well as too narrow, and the levels' depths err with it. The edges' error also passes into the formation energies of charged states, and of those with a shallow or localised carrier.", "The remaining notes are on the crystal's structure and ground state.", "The crystal lies 8 meV per atom above another structure of this formula, a measured one (COD 1528678) in space group C2/c."]}, "run_times": {"this_property": ["Our DFT code, r²SCAN single point, 7 runs: from 2 s (7 atoms, 100 k-points) to 43 s (63 atoms, 1 k-point, spin-polarised) on 4 vCPUs, summing to 3.0 min.", "Our DFT code, HSE06 single point with band energies (7 atoms, 100 k-points, bands at 3 k-points): 19 s on 16 vCPUs (AMD EPYC).", "Our DFT code, r²SCAN single point with band energies (7 atoms, 192 k-points, bands at 4 k-points): 5 s on 4 vCPUs (Intel Xeon Platinum 8488C).", "Our DFT code, r²SCAN DFPT Γ-point phonons, permittivity and Born charges with their ground state (7 atoms, 100 k-points, further k-points of its own for the field's response): 43 s on 4 vCPUs (Intel Xeon 6975P-C).", "pydefect, finite-size charge corrections, 98 runs: 2 to 3 s each on 4 vCPUs (AMD EPYC), summing to 3.5 min.", "Its runs, timed or not, include those on the perfect crystal, and any on an element, but not those behind its hull of competing phases."]}}